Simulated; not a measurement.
{"title": "Diffusion of B through RuAl, as an interstitial", "series": ["B in intermetallic compounds, between the sites", "Light impurities in RuAl, between the sites"], "method": "Plane-wave PAW DFT in VASP 6.6.1, in a neutral periodic cell of the ideal crystal, of fixed size, with no spin–orbit coupling. The supercells have no spin, though PBEsol tested the guest's main structures for a moment. The learned potentials PET-MAD-S 1.6 and PET-OMat-S 1.0 proposed structures and shaped the optimiser's steps, and give none of the values. r²SCAN relaxed them with quicker settings: a coarse 2×2×2 k-mesh, a smearing of 0.2 eV, a cutoff of 400 eV, and softer PAW datasets, some with fewer semicore shells. Those also gave the guest's force constants, by central differences with the host held still. Its final energies are single points at 500 eV, with the recommended or harder datasets, on a 5×5×5 mesh in the coarse mesh's density (Harris's energy), extrapolated from a smearing of 0.1 eV to none. For those each structure was given any symmetry that it had within 0.1 Å, and stretched to those datasets' lattice, which was relaxed at 800 eV. r²SCAN+rVV10, PBEsol and RPBE gave single points at those structures on the coarse mesh, stretched to each one's own lattice (for r²SCAN+rVV10 only to first order, by the pressure), and take r²SCAN's correction for the mesh and its force constants. Each relaxed its own gases and elements.", "search": "Between them the potentials found 9 forms and tried 53 paths. r²SCAN's runs on those that could matter numbered 6 for single points, 1 for relaxations and 2 for searches for saddles. Each new saddle that converged was followed down to its ends. Twenty random cases were searched again, harder and from another seed but with the same potentials. They gave no path that was over 0.02 eV (1%) lower. The guest may push out a host atom that stays near, but the crystal has no other defect. In a real film, grain boundaries are often much faster than the lattice.", "definitions": "A migration barrier is the highest saddle of the lowest path found on which the guest can travel without end in those directions, over its lowest form. Directions are on the conventional cell's three axes. The diffusivity is a lone interstitial's, from harmonic transition-state theory for each hop found, summed over the crystal's network of them. It counts only the guest's own vibrations, and leaves out the host's, tunnelling, recrossing, expansion, melting and changes of phase. The theory fails where a barrier is under a few kT, and an error of 0.1 eV is 0.75 decades at 400 °C. The activation energy and D₀ are those of the tangent to ln D against 1/kT. The permeability is the interstitials' steady flux times a film's thickness, with 1 bar of each named gas on one side and no guest on the other. It assumes a dilute solution, surfaces in equilibrium with the gases, and that no compound of the guest forms, so under a reactive gas it's only a coefficient, to be scaled down to the guest's real activity. A relaxation volume is the defect's swelling of the crystal at a fixed shape: the rise in the cell's pressure times its volume, over the bulk modulus for an even scaling of the perfect crystal. A free crystal's can differ much where the crystal is anisotropic or its atoms shift under pressure, and a small one even in sign. The strain energy is roughly what the even swelling would release, and hasn't been taken off.", "known_errors": "The main method was set against measurements of B, C, N or O in compounds: 1 of its activation energies was off by 8% (0.17 eV too high). That had too few cases for a verdict. Any other quantity here is unchecked. In tests, a still finer mesh moved barriers by up to 0.04 eV (3%) in eight cases, harder datasets at 600 eV by up to 0.01 eV (1%) in six, and a self-consistent density by as much in five. The fine mesh's own correction can be 0.2 eV (about 10%), so the path that the coarse one chose may not be quite the lowest. The cell's size wasn't tested. Relaxation volumes come from the coarse mesh, and were up to 12% off for five interstitials, and probably about 20% for copper's vacancy, though one doubtful test gave 50%. A hop that seemed to lie well under the highest had only one single point, which can miss its top.", "host": {"name": "RuAl", "structure": "CsCl type", "space_group": "Pm-3m (221)", "r²SCAN lattice constants, Å": [2.983, 2.983, 2.983], "r²SCAN bulk modulus, under a uniform stretch with no relaxation, GPa": 222, "supercell": "108 sites, about 13 Å or more from their images", "formation energy, eV per atom": {"r²SCAN": -0.72, "r²SCAN+rVV10": -0.71, "PBEsol": -0.63, "RPBE": -0.64}, "r²SCAN mean Bader charges, e": {"Ru": -2.05, "Al": 2.05}}, "traps": "In r²SCAN, the Al vacancy binds this guest by 2.51 eV. That vacancy isn't a plain one: when alone a host atom takes another element's site. In r²SCAN, the Ru vacancy binds this guest by 0.83 eV. That vacancy isn't a plain one: with the guest a host atom takes another element's site. Such traps lower the effective diffusivity, but not the steady permeation by interstitials.", "values": {"migration barrier in all three dimensions, eV": {"static": {"r²SCAN": 1.4, "r²SCAN+rVV10": 1.41, "PBEsol": 1.38, "RPBE": 1.31}, "with zero-point energies": {"r²SCAN": 1.36, "r²SCAN+rVV10": 1.37, "PBEsol": 1.33, "RPBE": 1.26}}, "agreement": "r²SCAN, r²SCAN+rVV10, PBEsol and RPBE put the lowest static barrier from 1.31 to 1.41 eV, a spread of 7% of r²SCAN's value.", "diffusivity": {"log₁₀ D, with D in m²/s": {"100 °C": {"r²SCAN": -24.4, "r²SCAN+rVV10": -24.5, "PBEsol": -24.0, "RPBE": -23.1}, "400 °C": {"r²SCAN": -16.0, "r²SCAN+rVV10": -16.1, "PBEsol": -15.8, "RPBE": -15.3}, "800 °C": {"r²SCAN": -12.1, "r²SCAN+rVV10": -12.1, "PBEsol": -12.0, "RPBE": -11.7}}, "activation energy at 400 °C, eV": {"r²SCAN": 1.39, "r²SCAN+rVV10": 1.4, "PBEsol": 1.37, "RPBE": 1.3}, "log₁₀ D₀ at 400 °C, with D₀ in m²/s": {"r²SCAN": -5.6, "r²SCAN+rVV10": -5.6, "PBEsol": -5.6, "RPBE": -5.6}}, "log₁₀ of the permeability, in atoms m⁻¹ s⁻¹": {"under B₂H₆ and H₂": {"100 °C": {"r²SCAN": -1.1, "r²SCAN+rVV10": -0.4, "PBEsol": -0.8, "RPBE": 0.1}, "400 °C": {"r²SCAN": 12.1, "r²SCAN+rVV10": 12.4, "PBEsol": 12.2, "RPBE": 12.7}, "800 °C": {"r²SCAN": 18.3, "r²SCAN+rVV10": 18.5, "PBEsol": 18.4, "RPBE": 18.7}}}}, "the lowest form, in r²SCAN": {"form": "The guest lies 1.49 Å from the nearest site, which is one of Al.", "guest's nearest atoms' distances, Å": {"Al": [1.97, 1.97], "Ru": [2.05, 2.05, 2.05, 2.05]}, "guest's Bader charge, e": -0.96, "guest's Bader volume, Å³": 9.0, "quanta of the guest's vibrations, meV": [74, 74, 112], "relaxation volume, Å³": 10.1, "strain energy of the fixed cell, eV": 0.05, "atoms around the guest (x y z from it, Å)": "Al 0.00 0.00 -1.97; Al 0.00 0.00 1.97; Ru -1.45 -1.45 0.00; Ru 1.45 1.45 0.00; Ru 1.45 -1.45 0.00; Ru -1.45 1.45 0.00; Al -2.98 0.00 1.52; Al 0.00 -2.98 1.52; Al 2.98 0.00 -1.52; Al 0.00 2.98 -1.52; Al 2.98 0.00 1.52; Al 0.00 2.98 1.52; Al -2.98 0.00 -1.52; Al 0.00 -2.98 -1.52"}, "the highest saddle for travel in all three dimensions, in r²SCAN": {"on a hop in which": "the guest moves 2.11 Å", "form": "The guest lies 1.23 Å from the nearest site, which is one of Al.", "guest's nearest atoms' distances, Å": {"Ru": [1.84, 2.11, 2.38, 2.38], "Al": [1.92]}, "guest's Bader charge, e": -0.47, "guest's Bader volume, Å³": 8.5, "quanta of the guest's vibrations across the path, meV": [48, 124], "relaxation volume, Å³": 11.2, "strain energy of the fixed cell, eV": 0.06, "atoms around the guest (x y z from it, Å)": "Ru -1.29 0.93 -0.93; Al 0.80 -1.23 1.23; Ru 1.89 0.66 -0.66; Ru -0.91 0.60 2.11; Ru -0.91 -2.11 -0.60; Al 0.49 2.25 0.78; Al 0.49 -0.78 -2.25; Al -2.56 -0.81 0.81; Ru 2.01 0.68 2.31; Ru 2.01 -2.31 -0.68; Al 0.52 2.24 -2.24; Ru -1.03 -2.36 2.36; Al -2.54 2.24 0.86; Al -2.54 -0.86 -2.24"}, "path": {"about": "These hops can be repeated without end, with any steps between forms that differ by under 0.35 Å, which are taken to have no barrier and aren't listed. Energies here are r²SCAN's with the quicker settings, which can be 0.1 eV or more off, over form A, which is the lowest. A form with no energy wasn't fully relaxed in DFT, and its shape may be a learned potential's.", "forms": {"A": {"energy, eV": 0.0, "form": "The guest lies 1.49 Å from the nearest site, which is one of Al.", "guest's nearest atoms' distances, Å": {"Al": [1.97, 1.97], "Ru": [2.05, 2.05, 2.05, 2.05]}}}, "hops": [{"from": "A", "to": "A", "in which": "the guest moves 2.11 Å", "top, eV": 1.42}]}, "run_times": ["a perfect crystal, relaxed in r²SCAN in VASP, 5 runs (1 to 12 atoms): 42 to 417 s each on 32 vCPUs (AMD EPYC, Intel Xeon).", "a perfect crystal, relaxed in PBEsol in VASP, 4 runs (1 to 12 atoms): 27 to 209 s each on 32 vCPUs (AMD EPYC, Intel Xeon).", "a perfect crystal, relaxed in RPBE in VASP, 4 runs (1 to 12 atoms): 25 to 324 s each on 32 vCPUs (AMD EPYC).", "a perfect crystal, relaxed in r²SCAN+rVV10 in VASP, 4 runs (1 to 12 atoms): 52 to 400 s each on 32 vCPUs (AMD EPYC, Intel Xeon).", "a reference gas, relaxed in r²SCAN in VASP, with its vibrations, 2 runs (2 to 8 atoms): 197 to 926 s each on 16 vCPUs (AMD EPYC).", "a reference gas, relaxed in PBEsol in VASP, with its vibrations, 2 runs (2 to 8 atoms): 195 to 347 s each on 16 vCPUs (AMD EPYC).", "a reference gas, relaxed in RPBE in VASP, with its vibrations, 2 runs (2 to 8 atoms): 90 to 338 s each on 16 vCPUs (AMD EPYC).", "a reference gas, relaxed in r²SCAN+rVV10 in VASP, with its vibrations, 2 runs (2 to 8 atoms): 550 to 2,376 s each on 16 vCPUs (AMD EPYC).", "single points in r²SCAN and r²SCAN+rVV10 in VASP, with Bader charges by critic2, and r²SCAN's levels on the fine mesh, 3 runs (108 to 109 atoms): 3,288 to 5,226 s each on 32 vCPUs (AMD EPYC, Intel Xeon).", "a PBEsol single point in VASP, on the coarse mesh, 3 runs (108 to 109 atoms): 600 to 874 s each on 16 vCPUs (AMD EPYC, Intel Xeon).", "a RPBE single point in VASP, on the coarse mesh, 3 runs (108 to 109 atoms): 806 to 1,043 s each on 16 vCPUs (AMD EPYC, Intel Xeon).", "a search for forms and paths with the learned potential PET-MAD-S 1.6, which only proposes structures (109 atoms): 505 s on 8 vCPUs (AMD EPYC).", "a search for forms and paths with the learned potential PET-OMat-S 1.0, which only proposes structures (109 atoms): 298 s on 8 vCPUs (Intel Xeon).", "the choice of the next runs, with any further paths from the learned potential PET-MAD-S 1.6, 4 runs: 1 to 3 s each on 4 vCPUs (AMD EPYC).", "a r²SCAN single point in VASP, to screen a proposed structure, 6 runs (109 atoms): 555 to 871 s each on 16 vCPUs (AMD EPYC).", "a r²SCAN relaxation in VASP, with the guest's force constants (109 atoms): 1,432 s on 32 vCPUs (Intel Xeon).", "a r²SCAN search for a saddle in VASP, with the guest's force constants and a descent to its ends, 2 runs (109 atoms): 1,260 to 3,485 s each on 32 vCPUs (AMD EPYC).", "PBEsol single points in VASP, with and without spin, 2 runs (109 atoms): 867 to 1,640 s each on 16 vCPUs (Intel Xeon)."]}